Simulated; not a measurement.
{"formula": "Cu2ZnSnS4", "space_group": "Pmn2_1", "property": "point defect", "of": {"defect": "Mg on Cu's site"}, "method": {"name": "HSE06 supercell at one k-point, with the atoms held where r²SCAN left them after a search in PBEsol, and corrected for its size", "program": "VASP 6.6.1, with our DFT code for the band gap and the permittivities, and pydefect 0.10.1 for the correction", "known_error": "Twenty donors' levels were 0.13 eV from measured ones on average, but the eight deeper than 0.1 eV were 0.3 off and the worst 1.2."}, "notes": ["Charges from +1 to −1 were calculated, in a supercell of 64 atoms whose images lie 11.9 Å apart. There, at one mean-value k-point, away from Γ, VASP relaxed nine defect structures with PBEsol, and then, with r²SCAN, the best at each charge that the defect held. A relaxation stops, often at its first step in the second functional, once it is predicted to gain under 4 meV more in the first or 8 meV in the second, and that gain is counted. One that runs out of steps may have up to 50 meV left. The size correction (after Kumagai and Oba) uses a static permittivity of 9.9 to 11.2 by axis, from our DFT code's perturbation theory with r²SCAN. That functional gives this crystal a direct gap of only 0.39 eV, so the permittivity is a rough one, from a coarse k-mesh that avoids the points of high symmetry.", "Only the nearest neighbours are listed, so longer bonds may be left out.", "A shallow level's depth isn't the hybrid's own, since the model takes its mass and permittivity from the study in r²SCAN.", "The remaining notes are on the crystal's structure and ground state.", "A real form can lie above another if it is made at high pressure or temperature. DFT can also misrank two forms, as r²SCAN puts rutile above anatase, and hcp Co above bcc.", "r²SCAN puts Cu's and Ag's filled d levels too high, so such a compound's gap is typically 0.6 to 1.1 eV too narrow, and can close."], "caution": "Some of these results are doubtful; see the notes after them.", "values": {"host_band_gap_eV": 1.22, "stable_charges": [1, 0], "further_charges_may_be_stable": true, "transition_levels": [{"charges": "+1/0", "above_valence_band_eV": 1.2, "below_conduction_band_eV": 0.02, "kind": "shallow donor"}]}, "structure": {"cell": {"a": 7.607, "b": 6.615, "c": 6.304}, "sites": [["Cu", "4b", 0.2508, 0.1683, 0], ["Zn", "2a", 0, 0.3341, 0.4953], ["Sn", "2a", 0, 0.664, 0.9957], ["S", "2a", 0, 0.3177, 0.867], ["S", "2a", 0, 0.671, 0.383], ["S", "4b", 0.2432, 0.1554, 0.3628]], "relaxed_in": "r²SCAN", "starting_structure": "a calculated one from the Materials Project"}, "ground_state": {"method": "r²SCAN", "program": "our DFT code", "energy_above_hull_meV_per_atom": 10, "magnetic_order": "none"}, "notes_on_the_results": {"notes": ["VASP then ran HSE06 on two of the defect's structures and on the perfect cell, with the atoms held. Those are the states that were stable in r²SCAN or might become so, and the hybrid hasn't tested any other charge. The valence-band top is the perfect cell's highest level, moved by r²SCAN's step from its k-point to the true top, and the gap of 1.2 eV is HSE06's by our DFT code. These values leave out spin–orbit coupling, which hardly changes the ground state's gap.", "The study in r²SCAN has these doubts. At a charge of −1, but for the move of the conduction-band bottom to HSE06's, electrons are bound hardly more deeply than in the perfect crystal, if at all, and may lie on the host. So that charge isn't counted. Whether a charge more negative than +1 is stable isn't known, since that turns on an energy that this method can't give. The hybrid ran only on its structures, so a level beside a charge of −1 isn't settled here either.", "As the Fermi level rises through the gap, the defect's charge goes from +1 to 0. (+1/0) is shallow: no deeper state of its electron was found, and a hydrogen-like model with a calculated band mass of 0.16 free-electron masses binds it by roughly 0.019 eV. No negative state was found to be stable in the gap (though the crossing (+1/−1) lies only 0.01 eV inside the conduction band).", "Counting from the valence-band top, the study from r²SCAN's energies, in the same gap, has (+1/−1) at 1.16 eV. Not all of that study's levels are settled.", "At a charge of +1, it has 4 S at 2.41 Å, where Cu had 4 S at 2.30 Å.", "The remaining notes are on the crystal's structure and ground state.", "Another structure of this formula, a measured one (COD 4328658) in space group I-4, lies 8 meV per atom below the crystal."]}, "run_times": {"this_property": ["Our DFT code, r²SCAN single point (16 atoms, 36 k-points): 27 s on 4 vCPUs (Intel Xeon).", "Our DFT code, HSE06 single point (16 atoms, 54 k-points): 2.9 min on 16 vCPUs (AMD EPYC).", "Our DFT code, r²SCAN single point with band energies (16 atoms, 64 k-points, bands at 4 k-points): 48 s on 4 vCPUs (Intel Xeon).", "Our DFT code, r²SCAN DFPT permittivity and Born charges with their ground state (16 atoms, 36 k-points): 5.3 min on 16 vCPUs (AMD EPYC).", "Our DFT code, r²SCAN DFPT Γ-point phonons with their ground state (16 atoms, 36 k-points): 75 min on 16 vCPUs (AMD EPYC).", "pydefect, finite-size charge corrections, 11 runs: 2 to 3 s each on 4 vCPUs, summing to 23 s.", "Its runs, timed or not, include those on the perfect crystal, and the semilocal search for the defect's structures."]}}